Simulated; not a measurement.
{"formula": "Na2UB2O7", "space_group": "C2/c", "property": "spin–orbit splittings at the band edges", "method": {"name": "r²SCAN with spin–orbit coupling", "program": "dft", "known_error": "In our tests on 11 semiconductors with no atom heavier than tellurium, r²SCAN's split-off energies were typically 5% under the measured ones (in Carrier and Wei, arXiv:cond-mat/0403409), while its gaps are usually too narrow, and its spin splittings have had only one test against measurement (Sakano et al., arXiv:1205.3005)."}, "notes": ["The bands, and so the gap, were made self-consistent with spin–orbit coupling, with no atom moved.", "The crystal has an inversion, which with time reversal keeps every level twofold, so no band's spins are split.", "The remaining notes are on the crystal's structure and ground state.", "Where empty 5f levels set the gap, that in r²SCAN can be far narrower than a hybrid functional's, and we haven't tested it against measurement.", "With spin–orbit coupling a gap in r²SCAN is usually too narrow, so it needn't be nearer the real one than the gap without."], "structure": {"cell": {"a": 11.518, "b": 5.017, "c": 10.866, "beta": 108.45}, "sites": [["Na", "8f", 0.0987, 0.253, 0.6682], ["U", "4c", 0.25, 0.25, 0], ["B", "8f", 0.0713, 0.2476, 0.3653], ["O", "4e", 0, 0.122, 0.25], ["O", "8f", 0.0912, 0.486, 0.87], ["O", "8f", 0.118, 0.0866, 0.4707], ["O", "8f", 0.2159, 0.3555, 0.1472]], "relaxed_in": "r²SCAN", "starting_structure": "a guess, made by putting other elements into another crystal's structure, and relaxing or resizing it with learned potentials"}, "values": {"r²SCAN_gap_without_the_coupling_eV": 2.32, "r²SCAN_gap_with_the_coupling_eV": 2.16, "valence_top_at": "Γ", "conduction_bottom_at": "Γ", "valence_spin_splitting_meV": 0, "valence_spin_splitting_coefficient_α_eV_Å": 0, "conduction_spin_splitting_meV": 0, "conduction_spin_splitting_coefficient_α_eV_Å": 0}, "ground_state": {"method": "r²SCAN", "program": "dft", "energy_above_hull_meV_per_atom": 0, "magnetic_order": "none"}, "notes_on_the_results": {"notes": ["Without the coupling, neither edge is a threefold level that lies clear of the other bands, so no split-off energy is given."]}, "run_times": {"this_property": ["r²SCAN+SOC single point with band energies (24 atoms, 36 k-points, with a search for the band edges over many further k-points): 27 s on 16 vCPUs (Intel Xeon)."]}}